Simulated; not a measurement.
{"formula": "Si", "space_group": "P6_3/mmc", "property": "point defect", "of": {"defect": "As on Si's site"}, "method": {"name": "r²SCAN supercell at one k-point, searched from several starting structures in PBEsol, corrected for its size, and set against HSE06's band edges", "program": "VASP 6.6.1, with our DFT code for the band edges and the permittivity, and pydefect 0.10.1 for the correction", "known_error": "Twenty donors' levels were 0.15 eV from measured ones on average, but the seven deeper than 0.1 eV were 0.4 off and the worst 1.4; formation energies were 0.5 eV off for Schottky and Frenkel pairs, nearly all in halides, and a like calculation of neutral oxygen vacancies was 0.8 eV off."}, "notes": ["Charges from +1 to −1 were calculated, in a supercell of 48 atoms whose images lie 9.9 Å apart. There, at one mean-value k-point, away from Γ, VASP relaxed eight defect structures with PBEsol, and then, with r²SCAN, the best at each charge that the defect held. A relaxation stops, often at its first step in the second functional, once it is predicted to gain under 4 meV more in the first or 8 meV in the second, and that gain is counted. One that runs out of steps may have up to 50 meV left. The size correction (after Kumagai and Oba) uses a static permittivity of 11.4 to 12.3 by axis.", "Only the nearest neighbours are listed, so longer bonds may be left out."], "caution": "Some of these results are doubtful; see the notes after them.", "values": {"host_band_gap_eV": 0.97, "stable_charges": [1, 0], "transition_levels": [{"charges": "+1/0", "above_valence_band_eV": 0.94, "below_conduction_band_eV": 0.03, "kind": "shallow donor"}], "formation_energy_with_fermi_level_at_valence_band_top_eV": {"+1": 0.03, "0": 0.98}, "formation_energy_with_fermi_level_in_mid_gap_eV": 0.52, "growth_for_these_energies": {"favours_the_defect": "most", "chemical_potentials_from_elements_at_0_K_eV": {"As": -0.25, "Si": 0.0}, "in_equilibrium_with": ["the phases into which the crystal would decompose, in its place", "solid SiAs (structure by analogy)"]}}, "measured": ["Measured on Si (Fd-3m): defect level below the conduction band 0.05 eV (for As, donor, substitutional).", "Measured on Si (Fd-3m): defect level below the conduction band 0.054 eV (for As, donor, shallow).", "Measured on Si (Fd-3m): defect level below the conduction band 53.77 meV, or 0.05377 eV (for As, donor, substitutional, ground state 1s(A1), infrared absorption).", "Measured on Si (Fd-3m): defect level below the conduction band 0.054 eV (for As, shallow donor).", "Measured on Si (Fd-3m): defect level below the conduction band 53.7 meV (single crystal, for As, donor)."], "structure": {"cell": {"a": 3.833, "c": 6.341}, "sites": [["Si", "4f", "1/3", "2/3", 0.0631]], "relaxed_in": "r²SCAN", "starting_structure": "a calculated one from the Materials Project"}, "ground_state": {"method": "r²SCAN", "program": "our DFT code", "energy_above_hull_meV_per_atom": 13, "magnetic_order": "none"}, "notes_on_the_results": {"notes": ["Aligned by the mean electrostatic potential, HSE06's valence-band top lies 0.26 eV below r²SCAN's, and its conduction-band bottom 0.09 eV above r²SCAN's, whose gap is 0.62 eV with the supercell's settings. Unless it is said below, a deep level stays put while those edges move, so its depth changes by that edge's shift.", "The level (+1/0) is shallow: no deeper state of its electron was found by a search that began in PBEsol, and a hydrogen-like model with a calculated band mass of 0.28 free-electron masses binds it by roughly 0.028 eV.", "At a charge of +1, it has 4 Si at 2.42 Å, where Si had 4 Si at 2.36 Å.", "These energies put the crystal 13 meV per atom above its competing phases of other formulas, which is within the functional's error, so it is taken as level with them, which narrows the chemical potentials' range or fixes them.", "At a charge of −1 the extra electrons spread widely from each of the search's usual starting structures that settled in PBEsol, whose conduction band lies too low. So four distorted starting structures were relaxed again at a k-point where that band lies 0.17 eV higher. The lowest structure that kept those electrons localised gave no such state back at the usual k-point, with its atoms held. A DX centre isn't ruled out.", "With the Fermi level at the valence-band top, the formation energy is 2.48 eV at a charge of −1. By these runs that charge is never stable, and in a larger cell the defect may not keep it.", "The remaining notes are on the crystal's structure and ground state.", "Another structure of this formula, a measured one (COD 4104917) in space group Fd-3m, lies 13 meV per atom below the crystal.", "At its size, the gap in r²SCAN is typically 20 to 40% too narrow, by our tests, and can be under half the real one."]}, "run_times": {"this_property": ["Our DFT code, r²SCAN single point (4 atoms, 144 k-points): 10 s on 4 vCPUs (Intel Xeon).", "Our DFT code, HSE06 single point with band energies (4 atoms, 245 k-points, bands at 2 k-points): 12 s on 16 vCPUs (AMD EPYC).", "Our DFT code, r²SCAN single point with band energies (4 atoms, 320 k-points, bands at 4 k-points): 13 s on 4 vCPUs (Intel Xeon).", "Our DFT code, r²SCAN DFPT Γ-point phonons, permittivity and Born charges with their ground state (4 atoms, 320 k-points, 1,568-point k-mesh for the density and further k-points of its own for the field's response): 2.9 min on 4 vCPUs (Intel Xeon).", "pydefect, finite-size charge corrections, 9 runs: 1 to 2 s each on 4 vCPUs (AMD EPYC), summing to 16 s.", "Its runs, timed or not, include those on the perfect crystal, and any on an element, but not those behind its hull of competing phases."]}}